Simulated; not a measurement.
{"formula": "MgHg2CdS4", "space_group": "I-42m", "property": "quasiparticle band gap", "method": {"name": "G₀W₀ from r²SCAN, without phonons or spin–orbit coupling, but for the values that name the coupling", "program": "dft", "known_error": "In our tests on 16 semiconductors with heavy atoms, none an oxide, G₀W₀ from r²SCAN missed the measured band gap by 0.2 eV on average without spin–orbit coupling, and by 0.13 with it."}, "notes": ["For the gap with spin–orbit coupling, each band edge is moved as the coupling moves it in r²SCAN.", "The DFT code gives the quasiparticle levels, and our own scripts extrapolate them in plane waves and k-points and interpolate them onto a denser mesh of k-points."], "values": {"band_gap_eV": 1.93, "gap_type": "direct", "valence_top_at": "Γ", "conduction_bottom_at": "Γ", "least_direct_gap_eV": 1.93, "numerical_error_eV": 0.07, "quasiparticle_weight_at_valence_top": 0.75, "quasiparticle_weight_at_conduction_bottom": 0.79, "gap_between_the_same_states_in_r²SCAN_eV": 1.16, "gap_between_the_same_states_with_bare_exchange_eV": 7.1, "band_gap_with_spin_orbit_eV": 1.92, "least_direct_gap_with_spin_orbit_eV": 1.92}, "structure": {"cell": {"a": 5.839, "c": 11.551}, "sites": [["Mg", "2a", 0, 0, 0], ["Hg", "4d", 0, 0.5, 0.25], ["Cd", "2b", 0, 0, 0.5], ["S", "8i", 0.2431, 0.2431, 0.12]], "relaxed_in": "r²SCAN+rVV10", "starting_structure": "a calculated one from the Alexandria database"}, "ground_state": {"method": "r²SCAN+rVV10", "program": "dft", "energy_above_hull_meV_per_atom": 42, "band_gap_eV": 1.12, "band_gap_with_spin_orbit_eV": 1.1, "magnetic_order": "none"}, "notes_on_the_results": {"notes": ["G₀W₀ starts from r²SCAN without rVV10, whose gap on this structure is 1.16 eV.", "On 64 k-points, with the screening and the empty bands cut off at 100 eV, G₀W₀'s gap is an unconverged 1.73 eV. Extrapolating the mesh, from 32 and 64 points, changes that by +0.04 eV. Extrapolating the basis, by runs with harder PAW files and cutoffs of up to 260 eV on a coarser mesh, and by a remainder that is fitted to higher cutoffs in small cells, changes it by +0.16 eV. The numerical error is about ±0.07 eV, mostly from the basis.", "Spin–orbit coupling changes r²SCAN's gap by under 0.02 eV."]}, "run_times": {"this_property": ["G₀W₀@r²SCAN quasiparticle energies with their ground state, 5 runs (8 atoms): from 11 s (4 k-points, 494 bands, 100 eV screening cutoff) to 68 s (4 k-points, 1,922 bands, 260 eV screening cutoff) on 4 vCPUs (AMD EPYC), summing to 2.5 min.", "G₀W₀@r²SCAN quasiparticle energies with their ground state (8 atoms, 4×4×4 k-mesh, 494 bands, 100 eV screening cutoff): 19 s on 16 vCPUs (AMD EPYC).", "r²SCAN+rVV10 single point with band energies, 2 runs (8 atoms, 75 k-points): 8 s (bands at 1 k-point) and 10 s (bands at 10 k-points) on 4 vCPUs (AMD EPYC).", "r²SCAN single point, 2 runs (8 atoms): 8 s (75 k-points) and 10 s (200 k-points) on 4 vCPUs (AMD EPYC).", "r²SCAN single point with band energies, 2 runs (8 atoms, 75 k-points): 8 s (bands at 3 k-points) and 15 s (bands at 49 k-points) on 4 vCPUs (AMD EPYC).", "r²SCAN+SOC single point with band energies (8 atoms, 75 k-points, with a search for the band edges over many further k-points): 12 s on 16 vCPUs (AMD EPYC).", "r²SCAN single point with band energies (8 atoms, 75 k-points, bands at 1 k-point): 8 s on 4 vCPUs (AMD EPYC).", "Together these used 23 vCPU-minutes."]}}